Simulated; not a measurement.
{"formula": "AgIn6Sn2", "space_group": "C2/m", "property": "Mössbauer parameters", "of": {"nucleus": "119Sn"}, "method": {"name": "r²SCAN", "program": "dft", "known_error": "In our tests its isomer shifts missed 27 measured ones by 0.12 mm/s on average, and its splittings were typically a quarter off, and too large for tin(II)."}, "notes": ["The parameters are for atoms at rest. Velocities are for the γ ray of 23.87 keV. The splitting has the sign of eQVzz, for the excited level's tabulated quadrupole moment Q of −132 mb (Stone, IAEA, INDC(NDS)-0833, 2021).", "The isomer shift is against CaSnO₃ or SnO₂, from the density at the nucleus by a straight line that is fitted to the measured shifts of 27 sites. How well it ranks similar crystals hasn't been tested.", "Spin–orbit coupling is left out, which can move the gradients at and beside In and Sn. In our tests it moved some heavy elements' by next to nothing, and Bi's in Bi₂Se₃ by over half.", "The remaining notes are on the crystal's structure and ground state.", "r²SCAN puts grey tin, the reference for Sn, about 0.1 eV per atom too far below white tin, the metal (against the real difference in Mehl et al., arXiv:2010.07168). So a metal's formation energy can be about 0.1 eV too high for each Sn atom, as our fit to measured intermetallics also finds, with a wide scatter. That changes its energy above the hull only where elemental Sn is a competing phase."], "values": {"sites": {"Sn": {"isomer_shift_mm_per_s": 2.62, "quadrupole_splitting_mm_per_s": 0.56, "Vzz_1e21_V_per_m2": -6.74, "asymmetry": 0.05, "Vzz_axis": "towards a neighbouring In"}}}, "structure": {"cell": {"a": 11.099, "b": 6.741, "c": 6.582, "beta": 102.67}, "sites": [["Ag", "2a", 0, 0, 0], ["In", "4i", 0.2953, 0, 0.1911], ["In", "8j", 0.0758, 0.2748, 0.3231], ["Sn", "4i", 0.1772, 0, 0.7169]], "relaxed_in": "r²SCAN", "starting_structure": "a calculated one from the Alexandria database"}, "ground_state": {"method": "r²SCAN", "program": "dft", "energy_above_hull_meV_per_atom": 94, "magnetic_order": "none"}, "notes_on_the_results": {"notes": ["By Löwdin's projections, Sn's valence shell holds 1.51 s and 2.45 p electrons, of which the p orbital along the axis of Vzz holds 0.87 electrons, and the two across it 0.79 each on average. These counts move charge from anions to cations, so they compare only between sites with like neighbours, and to about 0.03 electron. In our tests an imbalance of under 0.2 electron followed the gradient poorly. In a few test crystals an s electron was worth about +3.6 mm/s of shift, and a p electron −0.4."]}, "run_times": {"this_property": ["r²SCAN single point with electric field gradients, 2 runs (9 atoms): 20 s (800 k-points) and 39 s (1,690 k-points) on 16 vCPUs (AMD EPYC).", "r²SCAN single point (9 atoms, 384 k-points): 14 s on 16 vCPUs (AMD EPYC).", "Together these used 19 vCPU-minutes."]}}